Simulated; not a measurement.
{"formula": "CaNiSc4O8", "space_group": "R3m", "property": "magnetic ground state among collinear orders", "method": {"name": "r²SCAN+U (U = 2.4 eV on Ni)", "program": "dft", "known_error": "On oxides and halides with a U in our tests, it told rightly whether a magnet has a net moment or is an antiferromagnet in 158 of 184, missed measured ordered moments by 0.3 μB on average, and gave an order to 10 of 11 that really have none. Its competing phases and elements may have used any of our builds. Put on one zero, their energies agreed within 0.13 meV per atom in nine of ten, but about one magnetic run in fifty ended in another state."}, "notes": ["The moments are spins alone, and a site's is that within a sphere whose radius is about 0.4 of its atom's shortest bond.", "A label such as O4 counts that element's sites, in the structure's order.", "In our tests on oxides of divalent Mn or Ni, the gap in r²SCAN with a U was mostly too narrow, by up to 1.8 eV."], "caution": "Some of these results are doubtful; see the notes after them.", "values": {"magnetic_order": "antiferromagnetic", "kind_of_order_is_decided_in_this_method": true, "net_moment_μB_per_formula_unit": 0.0, "site_moments_μB": {"Ni": [1.69, -1.69], "O4": [0.04, -0.04]}, "list_of_orders": [{"order": "the ground state's order (spins opposed in all of the Ni–Ni pairs at 6.24 Å)", "energy_meV_per_magnetic_atom": -3.8}, {"order": "spins opposed in 2/3 of the Ni–Ni pairs at 6.24 Å", "energy_meV_per_magnetic_atom": -2.5}, {"order": "spins opposed in 1/3 of the Ni–Ni pairs at 6.24 Å", "energy_meV_per_magnetic_atom": -1.3}, {"order": "parallel spins", "energy_meV_per_magnetic_atom": 0}]}, "structure": {"cell": {"a": 6.331, "c": 15.156}, "sites": [["Ca", "3a", 0, 0, 0], ["Ni", "3a", 0, 0, 0.3758], ["Sc", "3a", 0, 0, 0.7541], ["Sc", "9b", 0.1633, 0.8367, 0.2119], ["O", "3a", 0, 0, 0.1429], ["O", "3a", 0, 0, 0.6202], ["O", "9b", 0.159, 0.841, 0.4647], ["O", "9b", 0.188, 0.812, 0.9546]], "relaxed_in": "r²SCAN+U (U = 2.4 eV on Ni)", "starting_structure": "a calculated one from the Alexandria database"}, "ground_state": {"method": "r²SCAN+U", "program": "dft", "energy_above_hull_meV_per_atom": 83}, "notes_on_the_results": {"notes": ["By their coarse meshes of k-points, the list's energies can be several meV off.", "Spins are opposed in all of the Ni–Ni pairs at 6.24 Å and in none at 6.33 Å. The spins form alternating (001) layers, 5.1 Å apart. With its spins parallel, the net moment is 2.00 μB per formula unit, which counts the spin outside the spheres too.", "This is the lowest state found from five collinear starts. The list's distances and energies, per Ni, are from rougher runs with fewer k-points, on the structure relaxed from parallel spins. With the full k-points, and relaxed only where that promised a gain, this state lies 3.8 meV per Ni below parallel spins. Relaxing this order promised next to no gain, so its structure is the one to which the parallel start relaxed. The list leaves out the state without moments, which lies at +2478."]}}